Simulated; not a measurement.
{"formula": "NaLi2Ba3H9", "space_group": "P-3m1", "property": "relaxed structure and formation energy", "method": {"name": "r²SCAN", "program": "dft", "known_error": "On compounds other than oxides and halides in our tests, it missed measured formation enthalpies by 0.06 eV per atom and volumes by 1.6% on average. Its competing phases and elements may have used any of our builds. Put on one zero, their energies agreed within 0.13 meV per atom in nine of ten, but about one magnetic run in fifty ended in another state."}, "notes": ["A learned potential took the relaxation's first steps, and DFT finished it. No distortion of lower symmetry was looked for, except any that an order of spins or orbitals brings, so the crystal may be unstable against one.", "The hull is built from a list of measured and predicted phases of these elements, in the same method. Most of those were relaxed by a learned potential and then loosely by DFT, which in a few left the potential's cell as it was.", "The formation energy leaves out zero-point energy, which matters with so much hydrogen.", "A label such as Ba1 counts that element's sites, in the structure's order.", "The formation energy is relative to bcc Na, bcc Li, bcc Ba and H₂ molecules.", "Our list of phases has no other structure of this formula, so none was compared.", "The gap in r²SCAN is typically 20 to 30% too narrow, by our tests."], "values": {"formation_energy_eV_per_atom": -0.575, "energy_above_hull_meV_per_atom": 9, "cohesive_energy_eV_per_atom": 2.67, "band_gap_eV": 2.79, "gap_is_direct": false, "least_direct_gap_eV": 3.15, "density_g_per_cm3": 3.75, "volume_Å3_per_atom": 13.52, "magnetic_order": "none", "dimensions_of_bonding": 3, "is_polar": false, "nearest_neighbours_Å": {"Li–H": 1.93, "Na–H": 2.15, "Ba–H": 2.84}, "neighbours": {"Na": "6 H at 2.15 Å [NaH₆ octahedron]", "Li": "6 H (3 at 1.93 and 3 at 2.03 Å) [LiH₆ octahedron]", "Ba1": "12 H (6 at 2.86 and 6 at 2.88 Å) [BaH₁₂ cuboctahedron]", "Ba2": "12 H (3 at 2.84, 6 at 2.88 and 3 at 2.95 Å) [BaH₁₂ cuboctahedron]", "H1": "2 Li at 2.03 Å (180° apart) and 4 Ba (2 at 2.84 and 2 at 2.88 Å)", "H2": "1 Li at 1.93 Å, 1 Na at 2.15 Å and 4 Ba (1 at 2.86, 2 at 2.88 and 1 at 2.95 Å)"}, "shortest_distances_of_other_pairs_Å": {"Li–Ba": 3.48, "Na–Ba": 3.53}, "lowest_mixture_of_other_formulas": [{"formula": "LiBaH3", "space_group": "Pm-3m", "share_of_atoms": 0.667, "formation_energy_eV_per_atom": -0.627, "structure_is_from": "the Materials Project"}, {"formula": "BaH2", "space_group": "Pnma", "share_of_atoms": 0.2, "formation_energy_eV_per_atom": -0.637, "structure_is_from": "the Materials Project"}, {"formula": "NaH", "space_group": "Fm-3m", "share_of_atoms": 0.133, "formation_energy_eV_per_atom": -0.288, "structure_is_from": "the Materials Project"}], "energy_above_that_mixture_meV_per_atom": 9}, "structure": {"cell": {"a": 5.757, "c": 7.065}, "sites": [["Na", "1a", 0, 0, 0], ["Li", "2d", "1/3", "2/3", 0.334], ["Ba", "1b", 0, 0, 0.5], ["Ba", "2d", "1/3", "2/3", 0.8263], ["H", "3f", 0.5, 0, 0.5], ["H", "6i", 0.1746, 0.8254, 0.1782]], "relaxed_in": "r²SCAN", "before_relaxation": {"source": "a calculated one from the Alexandria database", "space_group": "P-3m1", "cell": {"a": 5.756, "c": 7.067}, "sites": [["Na", "1a", 0, 0, 0], ["Li", "2d", "1/3", "2/3", 0.3353], ["Ba", "1b", 0, 0, 0.5], ["Ba", "2d", "1/3", "2/3", 0.8267], ["H", "3f", 0.5, 0, 0.5], ["H", "6i", 0.1752, 0.8248, 0.1787]]}}, "notes_on_the_results": {"notes": ["Through its 6 H, Na shares faces with 8 Ba, and corners with 6 Li. Through its 6 H, Li shares faces with 8 Ba, and corners with 3 Na and 3 Li (Li–H–Li 180°). Through its 12 H, Ba1 shares faces with 2 Na, 6 Li and 6 Ba, and corners with 12 Ba. Through its 12 H, Ba2 shares faces with 3 Na, 5 Li and 6 Ba, and corners with 12 Ba.", "No moments survive from a start with parallel spins.", "The band gap is indirect, from L to M. The least direct gap lies at L."]}, "run_times": {"relaxation_and_ground_state": ["The learned potential PET-MAD, first guess at the structure, which DFT may not use (15 atoms): 13 s on 4 vCPUs (Intel Xeon).", "r²SCAN single point, 2 runs (15 atoms): 7 s (4×4×4 k-mesh, spin-polarised) and 11 s (243 k-points) on 4 vCPUs (Intel Xeon).", "r²SCAN relaxation (15 atoms, 4×4×4 k-mesh, 4 steps): 11 s on 4 vCPUs (Intel Xeon).", "r²SCAN single point with band energies, 2 runs (15 atoms, 4×4×4 k-mesh): 5 s (bands at 13 k-points) and 6 s (bands at 40 k-points) on 4 vCPUs (Intel Xeon).", "Together these used 3.5 vCPU-minutes."]}}